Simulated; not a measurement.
{"formula": "KNa4Cl5", "space_group": "R-3m", "property": "refractive index and optical absorption", "method": {"name": "r²SCAN by independent particles, moved to HSE06's gap, without excitons, local fields, phonons or spin–orbit coupling", "program": "dft", "known_error": "In our tests on 54 crystals with direct gaps over 1.2 eV, it missed the refractive index measured below the gap by 3% on average, while Abbe numbers were about a quarter too high, and absorption near the edge was often only half the measured."}, "notes": ["The onsets rest on HSE06's gap, which is too narrow in such halides, and leave out excitons, which lower a real edge and so take back part of that error. In our tests on five, that gap lay from 1.5 eV under the measured edge of absorption to 0.3 above it.", "The remaining notes are on the crystal's structure and ground state.", "The gap of a halide in r²SCAN is typically 25 to 35% too narrow, by our tests."], "values": {"refractive_index_at_long_wavelengths": 1.58, "electronic_permittivity": 2.48, "refractive_index_at_589_nm": 1.59, "birefringence_at_long_wavelengths": 0.002, "birefringence_at_589_nm": 0.002, "abbe_number": 49, "onset_of_direct_absorption_at_1_per_μm_eV": 6.48, "onset_above_band_gap_eV": 0.03, "onset_of_direct_absorption_at_10_per_μm_eV": 7.16, "direct_absorption_at_589_nm_per_μm": 0, "efficiency_of_an_ideal_solar_cell_0.5_μm_thick_by_direct_absorption_percent": 0.0}, "structure": {"cell": {"a": 4.048, "c": 50.071}, "sites": [["K", "3a", 0, 0, 0], ["Na", "6c", 0, 0, 0.1984], ["Na", "6c", 0, 0, 0.4046], ["Cl", "3b", 0, 0, 0.5], ["Cl", "6c", 0, 0, 0.1031], ["Cl", "6c", 0, 0, 0.2937]], "relaxed_in": "r²SCAN", "starting_structure": "a calculated one from the Materials Project"}, "ground_state": {"method": "r²SCAN", "program": "dft", "energy_above_hull_meV_per_atom": 12, "magnetic_order": "none"}, "notes_on_the_results": {"notes": ["Every transition is moved up by 0.62 eV, which makes the least direct gap 6.45 eV, as in HSE06. That is also its band gap.", "The transition across r²SCAN's least direct gap, at Γ, is allowed: its Kane energy 2|p|²/m is 2.80 eV, as a mean over polarisations (0.00 across c and 8.4 along c). Another strong transition lies only 0.04 eV higher, and isn't counted.", "The polarisations' onsets lie close together: their spread, from where one reaches 1 per μm to where all do, is 0.04 eV.", "Up to 13 eV, the mean ε₂, smoothed by 0.1 eV, has peaks of 3.4 at 9.1 eV, 4.0 at 10.3 eV and 4.3 at 12.1 eV."]}, "run_times": {"this_property": ["HSE06 single point with band energies (10 atoms, 25 k-points, bands at 3 k-points): 12 s on 16 vCPUs (Intel Xeon).", "r²SCAN single point with independent-particle optics (10 atoms, 100 k-points, 88 bands, k·p interpolation between the k-points): 40 s on 4 vCPUs (Intel Xeon).", "r²SCAN single point with independent-particle optics (10 atoms, 100 k-points, 1 k-point for the optics, 29 empty bands): 8 s on 4 vCPUs (Intel Xeon).", "Together these used 6.4 vCPU-minutes."]}}